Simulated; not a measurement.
{"formula": "KSb5S8", "space_group": "Pc", "property": "relaxed structure and ground state", "method": {"name": "r²SCAN+D3", "program": "dft", "in_general": "The crystal is relaxed with density functional theory in a plane-wave PAW code, using r²SCAN+D3, with spin. That is r²SCAN, a meta-GGA functional, with the D3(BJ) correction for dispersion forces. DFT starts from a learned potential's guess (PET-MAD or PET-OMat) where that lies near the starting structure, and from the starting structure too where the guess goes far. A few collinear magnetic orders are tried wherever a moment survives, and the relaxation keeps the starting symmetry unless such an order lowers it. All this is at 0 K, for perfectly ordered crystals, without zero-point energy, spin–orbit coupling or a Hubbard U. D3 adds an attraction between pairs of atoms, whose strength goes by their elements and their numbers of neighbours. It is used with Becke–Johnson damping and without its three-body term. D4 has one, but its pair terms differ too, since they depend on charges and have other fitted numbers. In the binding between layers, chains or molecules, that difference outweighed the triples in about half of 38 crystals that we compared. For some elements the pairs' strength can change abruptly with the number of neighbours, which put steps of up to 75 meV per atom in the energies of their measured crystals as we scaled the cells. Such steps turned up with Cr, Mn, Fe, Co, Ni, Ge, Mo, Tc, Ru, Pd, In, Sn, W, Re, Tl and Pb, though seldom with some of them."}, "structure": {"cell": {"a": 8.183, "b": 19.417, "c": 12.068, "beta": 131.19}, "sites": [["K", "2a", 0, 0.0506, 0], ["K", "2a", 0.0765, 0.4412, 0.2703], ["Sb", "2a", 0.0559, 0.1295, 0.7347], ["Sb", "2a", 0.2601, 0.2604, 0.2563], ["Sb", "2a", 0.2817, 0.2271, 0.5619], ["Sb", "2a", 0.4455, 0.3709, 0.0587], ["Sb", "2a", 0.4856, 0.0458, 0.4687], ["Sb", "2a", 0.5017, 0.4576, 0.7202], ["Sb", "2a", 0.6719, 0.1507, 0.2954], ["Sb", "2a", 0.6811, 0.2138, 0.0037], ["Sb", "2a", 0.8727, 0.2889, 0.8134], ["Sb", "2a", 0.9164, 0.3518, 0.5338], ["S", "2a", 0.0364, 0.1585, 0.2142], ["S", "2a", 0.0603, 0.401, 0.855], ["S", "2a", 0.0775, 0.1107, 0.5435], ["S", "2a", 0.0977, 0.4605, 0.5528], ["S", "2a", 0.2493, 0.278, 0.7325], ["S", "2a", 0.2984, 0.2243, 0.0831], ["S", "2a", 0.4136, 0.0816, 0.9567], ["S", "2a", 0.4726, 0.4033, 0.2651], ["S", "2a", 0.5139, 0.3423, 0.6044], ["S", "2a", 0.5121, 0.0357, 0.2798], ["S", "2a", 0.5511, 0.4926, 0.0552], ["S", "2a", 0.6295, 0.1972, 0.4653], ["S", "2a", 0.6522, 0.166, 0.8064], ["S", "2a", 0.8572, 0.3229, 0.0066], ["S", "2a", 0.8687, 0.0174, 0.6856], ["S", "2a", 0.915, 0.2935, 0.3527]], "relaxed_in": "r²SCAN+D3", "starting_structure": "a calculated one from the Materials Project", "before_relaxation": {"space_group": "Pc", "cell": {"a": 8.375, "b": 19.658, "c": 12.339, "beta": 131.91}, "sites": [["K", "2a", 0, 0.0506, 0], ["K", "2a", 0.0701, 0.4425, 0.2672], ["Sb", "2a", 0.0694, 0.1277, 0.739], ["Sb", "2a", 0.2727, 0.2591, 0.261], ["Sb", "2a", 0.2852, 0.2284, 0.5671], ["Sb", "2a", 0.4382, 0.3729, 0.059], ["Sb", "2a", 0.4984, 0.0451, 0.4709], ["Sb", "2a", 0.4991, 0.4591, 0.72], ["Sb", "2a", 0.6744, 0.1516, 0.2994], ["Sb", "2a", 0.695, 0.2163, 0.0095], ["Sb", "2a", 0.8708, 0.2893, 0.8156], ["Sb", "2a", 0.9265, 0.3507, 0.5367], ["S", "2a", 0.0456, 0.1606, 0.2173], ["S", "2a", 0.0553, 0.4003, 0.8542], ["S", "2a", 0.0817, 0.1117, 0.5479], ["S", "2a", 0.1004, 0.459, 0.5546], ["S", "2a", 0.2536, 0.2793, 0.734], ["S", "2a", 0.3062, 0.2233, 0.0896], ["S", "2a", 0.4256, 0.0807, 0.9591], ["S", "2a", 0.4696, 0.4059, 0.2628], ["S", "2a", 0.5157, 0.341, 0.6089], ["S", "2a", 0.5184, 0.037, 0.2827], ["S", "2a", 0.5389, 0.4934, 0.0532], ["S", "2a", 0.6364, 0.1969, 0.4676], ["S", "2a", 0.6543, 0.1684, 0.8114], ["S", "2a", 0.8676, 0.3228, 0.0107], ["S", "2a", 0.8795, 0.0176, 0.6876], ["S", "2a", 0.9205, 0.2935, 0.3573]]}}, "values": {"volume_Å3_per_atom": 25.77, "density_g_per_cm3": 4.16, "formation_energy_eV_per_atom": -0.491, "band_gap_eV": 1.8, "least_direct_gap_eV": 1.82, "magnetic_order": "none"}, "notes_on_the_results": {"notes": ["Relaxed KSb₅S₈: space group Pc, 56 atoms in the primitive cell, 25.77 Å³ per atom, 4.16 g/cm³", "Neighbours: K1 has 9 S at 3.13 to 3.89 Å and 1 Sb at 3.84 Å [1 more S at 4.51 Å]. K2 has 9 S at 3.26 to 3.71 Å. Sb1 and Sb8 have 5 S (3 at 2.42 to 2.55 and 2 at 3.09 to 3.30 Å) [SbS₃ trigonal pyramid; more S from 3.63 Å]. Sb2 and Sb7 have 5 S (4 at 2.41 to 2.89 and 1 at 3.21 to 3.24 Å) [more S from 3.41 Å]. Sb3 has 5 S at 2.45 to 2.75 Å [SbS₅ square pyramid]. Sb4, Sb5 and Sb10 have 4 S (3 at 2.43 to 2.57 and 1 at 3.03 to 3.18 Å) [SbS₄, all to one side, with angles of 78 to 174°; more S from 3.36 Å]. Sb6 has 4 S at 2.47 to 2.80 Å [SbS₄, all to one side, with angles of 80 to 161°]. Sb9 has 5 S (3 at 2.51 to 2.52 and 2 at 2.96 to 3.06 Å). S1 and S2 have 2 Sb at 2.47 to 2.52 Å (94 to 102° apart) and 1 K at 3.19 to 3.26 Å. S3 has 3 Sb (1 at 2.45, 1 at 2.73 and 1 at 2.74 Å) and 1 K at 3.17 Å. S4, S10, S11 and S15 have 2 Sb at 2.44 to 2.53 Å (96 to 116° apart) and 2 K at 3.23 to 3.44 Å. S5 and S12 have 4 Sb (2 at 2.45 to 2.64 and 2 at 3.09 to 3.30 Å, the nearest two 94° apart). S6 has 4 Sb (1 at 2.41 and 3 at 2.76 to 3.18 Å) and 1 K at 3.89 Å. S7 has 4 Sb (2 at 2.51 to 2.52 and 2 at 3.17 to 3.41 Å, the nearest two 119° apart) and 1 K at 3.80 Å. S8 has 4 Sb (1 at 2.43 and 3 at 2.80 to 3.24 Å) and 1 K at 3.36 Å. S9 has 3 Sb (1 at 2.51, 1 at 2.68 and 1 at 2.75 Å) and 1 K at 3.71 Å. S13 has 3 Sb (1 at 2.42, 1 at 2.74 and 1 at 2.96 Å) and 1 K at 3.13 Å. S14 has 3 Sb (1 at 2.51, 1 at 2.55 and 1 at 2.89 Å, the nearest two 98° apart) and 1 K at 3.33 Å. S16 has 4 Sb (2 at 2.45 to 2.66 and 2 at 3.21 to 3.41 Å, the nearest two 92° apart) and 1 K at 3.56 Å. The shortest Sb–Sb distance is 3.63 Å.", "DFT ends in this structure both from the starting structure and from a learned potential's guess.", "Formation energy: −0.491 eV per atom, from bcc K (space group Im-3m), rhombohedral Sb (space group R-3m) and orthorhombic S₈ (space group Fddd).", "Magnetism: no moments survive from a start with parallel spins.", "Band gap (r²SCAN+D3): 1.80 eV, indirect, from a point near k = (0.26, 0, 0.15) to a point near k = (0.17, 0.03, 0.15). At their nearest, the two edges' k-points lie 0.09 Å⁻¹ apart. The least direct gap is 1.82 eV, at a point near k = (0.23, 0.06, 0.14). Here k is in the reciprocal axes of the conventional cell."]}, "run_times": {"this_calculation": ["The learned potential PET-MAD, first guess at the structure, which DFT may not use (56 atoms): 15 s on 4 vCPUs (Intel Xeon).", "r²SCAN+D3 single point, 3 runs (56 atoms): from 43 s (8 k-points, spin-polarised) to 2.4 min (36 k-points) on 16 vCPUs, summing to 4.1 min.", "r²SCAN+D3 relaxation, 2 runs (56 atoms): 32 s (6 k-points, 6 steps) and 2.1 min (8 k-points, 9 steps) on 16 vCPUs (AMD EPYC).", "r²SCAN+D3 single point with band energies, 3 runs (56 atoms, 8 k-points): from 87 s (bands at 32 k-points) to 2.1 min (bands at 44 k-points) on 16 vCPUs, summing to 5.0 min.", "s-dftd3, D3 dispersion energies at several volumes (56 atoms): 2 s on 4 vCPUs (AMD EPYC).", "Together these used 3.2 vCPU-hours."]}}